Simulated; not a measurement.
{"fragment": "cyclo[C(CH3)CH2CH2CH2CH2]", "formula": "C6H11", "face": "Rh(111)", "about": "Part of a network of reactions for the thermal atomic layer deposition of Rh on itself. The slab was cut from the crystal at rev-vdW-DF2's lattice (a = 3.811 Å), and is 6.6 Å thick, with its lowest 50% of atoms held. In rev-vdW-DF2's tests of this slab with Cl, CO and an adatom, a finer k-mesh than the energies' moved an energy of adsorption by up to 0.01 eV (0.6%), a wider cell (where the site was the same) by 0.04 eV (2.1%), and more held layers by 0.06 eV (3.0%), where the percentages are of those energies' mean size. The clean slab has no moment in rev-vdW-DF2, but r²SCAN+rVV10 has a magnetic state that is 3 meV an atom lower, which isn't used.", "method": "Plane-wave PAW DFT. rev-vdW-DF2 made the structures and vibrations, from starts that learned potentials proposed, and r²SCAN+rVV10, optB88-vdW and RPBE are single points on those structures. optB88-vdW is close kin to rev-vdW-DF2, so their agreement shows little, and RPBE has no dispersion, so it binds large fragments too weakly. A star marks what is adsorbed. Each fragment is alone in its cell on a clean face, where a film that grows is crowded and rough. Energies are electronic, with no zero-point energy unless they say so. The slab is Rh64, with its lowest 32 atoms held, in a cell of 1.01 nm² by 25 Å, with a dipole correction. Its k-mesh is 2×2 shifted for structures and 3×3 shifted for energies, which are extrapolated from a Gaussian smearing of 0.2 eV. Each energy had a search for lower electronic states. rev-vdW-DF2's also tested for a magnet, and the other methods have spin only where it found one. Free molecules and solids were relaxed in rev-vdW-DF2 too, in cells and meshes of their own, and each method has one cutoff for them and the slab. Atoms count as bonded within 1.22 times the sum of their covalent radii plus 0.1 Å, and hollows of different stacking aren't told apart. Wavenumbers are with the slab held still, so by the reduced mass the stretch of a bond to one of its atoms is too low, by up to about half where that atom is much the lighter.", "search": "The learned potential PET-MAD relaxed 112 starts, which were made by docking it at random sites. It then tried 96 changes to the lowest. Another learned potential relaxed 144 more starts. DFT relaxed 4 of the proposed structures.", "known_errors": ["Against 9 binding energies of H, O and small molecules on Ru, Rh and Ir, derived from measurements, the mean absolute error was 0.33 eV (29% of the mean size) in rev-vdW-DF2, 0.49 (43%) in r²SCAN+rVV10, 0.33 (29%) in optB88-vdW and 0.29 (25%) in RPBE. In rev-vdW-DF2, all of them were too strong. RPBE's error is mostly that of NH₃ and two alkanes, which it binds too weakly or not at all. In rev-vdW-DF2, 7 differences between them of over 0.2 eV (0.61 on average) were 25% off, and 100% had the right sign. So rev-vdW-DF2 missed our pass mark (0.2 eV and 25%, with differences under 50% off and 85% right in sign). Trends between faces are barely tested. No measured case had a halogen, a precursor or a large ligand, or was on Mo or a compound.", "A random 75 early fragments were searched again, about three times as hard and from another seed. In rev-vdW-DF2 that found a state over 0.1 eV lower (3% of a mean formation energy) in 6 of them, by at most 0.8 eV. The larger ones among them had had about 50 to 65 starts on PET-MAD, where later ones have 112."], "first_starts_that_became_something_else_on_PET-MAD": {"cyclo[C(CH3)CH2CH2CH2CH]* + H*": 3}, "formation_energy_eV": {"reaction": "6 CH4(g) → cyclo[C(CH3)CH2CH2CH2CH2]* + 6.5 H2(g)", "rev-vdW-DF2": 3.83, "r²SCAN+rVV10": 4.14, "optB88-vdW": 3.8, "RPBE": 6.23, "range": "2.43 eV, 54% of their mean size (0.34 eV without RPBE)", "signs": "agree"}, "in_rev-vdW-DF2": {"bonded": "C to 1 Rh", "bonds_to_the_slab_Å": {"C5–Rh(s)": [2.15]}, "own_bonds_Å": {"C1–C5": 1.51, "C5–C6": 1.53, "C6–C9": 1.53, "C9–C12": 1.54, "C5–C15": 1.53, "C12–C15": 1.53}, "bader_charge_e": -0.06, "bader_charges_e": {"C1": 0.0, "C5": -0.07, "C6": 0.02, "C9": 0.02, "C12": 0.02, "C15": 0.02}, "work_function_eV": {"clean": 5.43, "with_it": 4.55}, "d_band_centre_of_the_bonded_atoms_when_clean_eV": -1.77, "largest_move_of_a_slab_atom_Å": 0.19, "wavenumbers_cm-1": "47 71 78 155 195 214 216 250 321 340 459 544 608 694 768 815 871 872 894 960 970 971 1020 1077 1112 1119 1137 1168 1178 1229 1245 1268 1289 1325 1359 1389 1394 1398 1410 1413 2653 2657 2778 2821 2824 2825 2866 2868 2877 2975 2990", "poses_and_their_eV_above_it_on_the_structures_mesh": [["C to 1 Rh", 0.0], ["C to 1 Rh; H to 1 Rh", 0.01]], "structure_Å": "C1 0.00 0.00 2.66; H2 0.01 0.14 3.76; H3 0.90 0.53 2.28; H4 -0.90 0.54 2.28; C5 -0.01 -1.48 2.32; C6 -1.21 -2.21 2.94; H7 -2.16 -2.05 2.40; H8 -1.36 -1.80 3.96; C9 -0.80 -3.69 3.03; H10 -1.24 -4.19 3.91; H11 -1.19 -4.26 2.15; C12 0.75 -3.70 3.03; H13 1.13 -4.28 2.15; H14 1.18 -4.21 3.91; C15 1.18 -2.23 2.94; H16 1.34 -1.82 3.96; H17 2.14 -2.08 2.40; Rh(s) -0.01 -1.72 0.19"}, "doubts": ["Some of these results are doubtful; see the notes after them."], "notes_on_the_results": {"doubts": ["In DFT 1 of its 4 starts didn't stay whole, and the lowest of those became cyclo[C(CH3)CH2CH2CH2CH]* + H*, so this minimum may be a high and short-lived one, whose energy is no guide to how strongly the face binds it."]}, "run_times": ["a search for a fragment's poses with the learned potential PET-MAD (81 atoms): 673 s on 16 vCPUs (Intel Xeon).", "relaxations with a learned potential, and not DFT (81 atoms): 22 s on one shared H100.", "rev-vdW-DF2 relaxation of a slab, 5 runs (64 to 81 atoms): 27 to 575 s each on 16 vCPUs (AMD EPYC, Intel Xeon).", "rev-vdW-DF2 single point on a slab, with a search for lower electronic states, 3 runs (64 to 81 atoms): 18 to 1,265 s each on 16 vCPUs (AMD EPYC, Intel Xeon).", "r²SCAN+rVV10 single point on a slab, with a search for lower electronic states, 2 runs (64 to 81 atoms): 101 to 514 s each on 16 vCPUs (AMD EPYC, Intel Xeon).", "optB88-vdW single point on a slab, with a search for lower electronic states, 2 runs (64 to 81 atoms): 40 to 210 s each on 16 vCPUs (AMD EPYC, Intel Xeon).", "RPBE single point on a slab, with a search for lower electronic states, 2 runs (64 to 81 atoms): 29 to 91 s each on 16 vCPUs (AMD EPYC, Intel Xeon).", "rev-vdW-DF2 force constants of an adsorbate by finite differences in the DFT code, 3 runs (81 atoms): 411 to 1,139 s each on 16 vCPUs (AMD EPYC, Intel Xeon)."]}